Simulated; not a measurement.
{"formula": "Mn4B2S6O25", "space_group": "P-3", "property": "band gap and magnetic moments under pressure", "method": {"name": "r²SCAN+U (U = 1.7 eV on Mn), from cells of slightly less and more volume with the shape and atoms relaxed, at 0 K", "program": "dft", "known_error": "In our tests of r²SCAN on nine mostly stiff crystals without moments, the gap's dE/d ln V was on average 1.0 eV from the measured one and its dE/dP 7 meV per GPa, though a soft crystal's error per GPa can be many times that, and those tests say nothing of a magnet's slopes."}, "notes": ["The remaining notes are on the crystal's structure and ground state.", "In our tests on oxides of divalent Mn or Ni, the gap in r²SCAN with a U was mostly too narrow, by up to 1.8 eV.", "r²SCAN+U can choose the wrong magnetic order, or give one to a crystal that really has none."], "structure": {"cell": {"a": 8.132, "c": 7.786}, "sites": [["Mn", "2d", "1/3", "2/3", 0.0441], ["Mn", "2d", "1/3", "2/3", 0.4571], ["B", "2c", 0, 0, 0.1738], ["S", "6g", 0.0387, 0.345, 0.7509], ["O", "1a", 0, 0, 0], ["O", "6g", 0.0605, 0.87, 0.2535], ["O", "6g", 0.1178, 0.6109, 0.2506], ["O", "6g", 0.1502, 0.4146, 0.9082], ["O", "6g", 0.1535, 0.418, 0.5963]], "relaxed_in": "r²SCAN+U (U = 1.7 eV on Mn)", "starting_structure": "a calculated one from the Open Quantum Materials Database"}, "values": {"gap_slope_with_pressure_meV_per_GPa": -46.6, "gap_slope_with_log_volume_eV": 2.58, "least_direct_gap_slope_with_log_volume_eV": 2.58, "log_moment_slope_with_log_volume": 0.04, "hydrostatic_bulk_modulus_GPa": 55.4}, "ground_state": {"method": "r²SCAN+U", "program": "dft", "energy_above_hull_meV_per_atom": 0, "band_gap_eV": 5.43, "magnetic_order": "ferrimagnetic"}, "notes_on_the_results": {"notes": ["With 2% less and more volume (steps of 0.02 in ln V), and the shape and atoms relaxed, in the same magnetic order, the pressure changes by +1.14 and −1.08 GPa, which is a bulk modulus of 55.4 GPa. Each 1% of volume changes a by 0.38% and c by 0.25%.", "The r²SCAN+U gap changes by −52 meV when squeezed and by +51 meV when stretched, so dE/d ln V is 2.58 eV and dE/dP is −46.6 meV per GPa.", "The least direct gap changes by −52 meV when squeezed and by +51 meV when stretched, so its dE/d ln V is 2.58 eV and its dE/dP is −46.5 meV per GPa.", "The integral of the spin density's size, which is 0.53 μB per atom, changes by −0.07% when squeezed and by +0.07% when stretched, so d ln m/d ln V is 0.04.", "The remaining notes are on the crystal's structure and ground state.", "Its opposed Mn moments are equal, as in an antiferromagnet, and it counts as ferrimagnetic only because no symmetry relates their sites."]}, "run_times": {"this_property": ["r²SCAN+U relaxation in a fixed cell, 5 runs (37 atoms, 96 k-points, spin-polarised): from 61 s (2 steps) to 2.9 min (6 steps) on 16 vCPUs (Intel Xeon), summing to 7.8 min.", "r²SCAN+U single point with band energies, 3 runs (37 atoms, 96 k-points, spin-polarised): from 29 s (bands at 15 k-points) to 50 s (bands at 16 k-points) on 16 vCPUs (Intel Xeon), summing to 2.0 min.", "Together these used 2.6 vCPU-hours."]}}